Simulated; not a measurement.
{"formula": "FeTe2", "space_group": "Pnnm", "property": "point defect", "of": {"defect": "Br on Te's site"}, "method": {"name": "r²SCAN supercell at one k-point, searched from several starting structures in PBEsol, corrected for its size, and set against HSE06's band edges", "program": "VASP 6.6.1, with our DFT code for the band edges and the permittivity, and pydefect 0.10.1 for the correction", "known_error": "Twenty donors' levels were 0.15 eV from measured ones on average, but the seven deeper than 0.1 eV were 0.4 off and the worst 1.4; formation energies were 0.5 eV off for Schottky and Frenkel pairs, nearly all in halides, and a like calculation of neutral oxygen vacancies was 0.8 eV off."}, "notes": ["Charges from +1 to −1 were calculated, in a supercell of 48 atoms whose images lie 10.5 Å apart. There, at one mean-value k-point, away from Γ, VASP relaxed ten defect structures with PBEsol, and then, with r²SCAN, the best at each charge that the defect held. A relaxation stops, often at its first step in the second functional, once it is predicted to gain under 4 meV more in the first or 8 meV in the second, and that gain is counted. One that runs out of steps may have up to 50 meV left. The size correction (after Kumagai and Oba) uses a static permittivity of 21 to 32 by axis.", "Br₂ is taken as no richer than at 1000 K and 1 bar, and all else is at 0 K."], "caution": "The crystal's structure or ground state is in some doubt; see the notes after the results.", "values": {"host_band_gap_eV": 1.09, "stable_charges": [1, 0, -1], "transition_levels": [{"charges": "+1/0", "above_valence_band_eV": 0.33, "below_conduction_band_eV": 0.76}, {"charges": "0/-1", "above_valence_band_eV": 0.78, "below_conduction_band_eV": 0.31}], "formation_energy_with_fermi_level_at_valence_band_top_eV": {"+1": 1.4, "0": 1.73, "-1": 2.52}, "formation_energy_with_fermi_level_in_mid_gap_eV": 1.73, "growth_for_these_energies": {"favours_the_defect": "most", "chemical_potentials_from_elements_at_0_K_eV": {"Br": -1.08, "Te": 0.0}, "in_equilibrium_with": ["the phases into which the crystal would decompose, in its place", "Br₂ gas at 1000 K and 1 bar", "elemental Te"]}, "unpaired_electrons": {"+1": 0, "0": 1, "-1": 0}, "capture_of_a_carrier": {"charge_before": 1, "captures": "electron", "zero_phonon_line_eV": 0.76, "relaxation_energy_eV": 0.11, "mean_phonon_energy_meV": 26, "huang_rhys_factor": 4.2, "classical_barrier_to_nonradiative_capture_eV": 0.95, "emission_peak_if_radiative_eV": 0.65, "emission_width_at_300_K_eV": 0.19}}, "structure": {"cell": {"a": 5.246, "b": 6.246, "c": 3.88}, "sites": [["Fe", "2a", 0, 0, 0], ["Te", "4g", 0.2241, 0.363, 0]], "relaxed_in": "r²SCAN", "starting_structure": "a calculated one from the Materials Project"}, "ground_state": {"method": "r²SCAN", "program": "our DFT code", "energy_above_hull_meV_per_atom": 25, "magnetic_order": "none"}, "notes_on_the_results": {"notes": ["Aligned by the mean electrostatic potential, HSE06's valence-band top lies 0.34 eV below r²SCAN's, and its conduction-band bottom 0.35 eV above r²SCAN's, whose gap is 0.40 eV with the supercell's settings. These values leave out spin–orbit coupling, which narrows the ground state's gap by 0.02 eV. Unless it is said below, a deep level stays put while those edges move, so its depth changes by that edge's shift.", "At a charge of +1, it has 3 Fe at 2.53 to 2.57 Å and 1 Te at 3.09 Å, where Te had 3 Fe at 2.56 Å and 1 Te at 2.91 Å. At a charge of 0, with one unpaired electron and 70% of the atoms' spin on three Fe and one Te, it has 3 Fe at 2.53 to 2.57 Å, where Te had 3 Fe at 2.56 Å and 1 Te at 2.91 Å (of which 1 Te is now 3.20 Å away). At a charge of −1, it has 3 Fe at 2.53 to 2.56 Å, where Te had 3 Fe at 2.56 Å and 1 Te at 2.91 Å (of which 1 Te is now 3.28 Å away), and lies 0.3 Å off the site.", "These energies put the crystal 25 meV per atom above its competing phases of other formulas, which is within the functional's error, so it is taken as level with them, which narrows the chemical potentials' range or fixes them.", "At a charge of +1 the defect can capture an electron from the conduction-band bottom, which frees 0.76 eV. The atoms then move, by 1.5 amu^½ Å in mass-weighted distance, and give 0.11 eV to phonons, so the emission peaks at 0.65 eV. By the forces that set off that motion, the phonons' mean energy is 26 meV, and so the Huang–Rhys factor is 4.2. That makes the band 0.13 eV wide at half its height in the cold, and 0.19 eV at 300 K. The two states' parabolas cross 0.95 eV up, which is the classical barrier to capture without light. Any error in HSE06's gap passes into these energies. Stiff modes rule the phonons' mean energy, so the Huang–Rhys factor is a lower bound. In our tests in GaN, this method's emission peaks were 0.15 to 0.9 eV too low.", "The level (+1/0) lies inside r²SCAN's own valence band, and would leave the gap if it moved with that edge to HSE06's. The level (0/−1) lies inside r²SCAN's own conduction band, and would leave the gap if it moved with that edge to HSE06's. Only the nearest neighbours are listed, so longer bonds may be left out. HSE06 may make the gap of a non-magnetic compound of Fe far too wide, as it does pyrite's by over 1 eV, so levels may lie nearer one edge or both than is given. The edges' error also passes into the formation energies of charged states, and of those with a shallow or localised carrier.", "The remaining notes are on the crystal's structure and ground state.", "In r²SCAN, a gap as narrow as this crystal's is often half the real one, or less."]}, "run_times": {"this_property": ["Our DFT code, r²SCAN single point (6 atoms, 72 k-points): 6 s on 4 vCPUs (AMD EPYC).", "Our DFT code, HSE06 single point with band energies (6 atoms, 175 k-points, bands at 8 k-points): 2.1 min on 16 vCPUs (AMD EPYC).", "Our DFT code, r²SCAN single point with band energies (6 atoms, 180 k-points, bands at 4 k-points): 8 s on 4 vCPUs (AMD EPYC).", "Our DFT code, r²SCAN DFPT Γ-point phonons, permittivity and Born charges with their ground state (6 atoms, 200 k-points, further k-points of its own for the field's response): 41 s on 16 vCPUs (AMD EPYC).", "pydefect, finite-size charge corrections, 11 runs: 2 to 3 s each on 4 vCPUs (AMD EPYC), summing to 30 s.", "Its runs, timed or not, include those on the perfect crystal, and any on an element, but not those behind its hull of competing phases."]}}